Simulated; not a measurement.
{"formula": "NaAg3O2", "space_group": "Ibam", "property": "electronic permittivity and Born charges", "method": {"name": "HSE06 perturbation theory, with the ions held, on the structure from r²SCAN", "program": "dft", "known_error": "In our tests of HSE06 on 19 crystals without moments, the electronic permittivity was typically 2% from the measured one, and at worst 35% too low."}, "notes": ["The indices and the reflectance, at normal incidence, hold well below the gap and above the vibrations, and the polarisability is by Clausius and Mossotti's relation. A single permittivity is a mean over directions, and the single index and the reflectance follow from the mean electronic permittivity. The principal indices are listed lowest first, and the birefringence is their spread.", "Tensors have x along a and y in the plane of a and b, and a Born tensor is that of the atom at its site's listed position, with a row for each direction of the field. An element's sites are numbered in the structure's order.", "The structure's stability wasn't tested in HSE06.", "The remaining notes are on the crystal's structure and ground state.", "r²SCAN puts Cu's and Ag's filled d levels too high, so such a compound's gap is typically 0.8 to 1.5 eV too narrow, and can close."], "caution": "Some of these results are doubtful; see the notes after them.", "values": {"electronic_permittivity": 5.25, "refractive_index": 2.29, "principal_refractive_indices": [2.239, 2.27, 2.366], "birefringence": 0.127, "reflectance_below_the_gap": 0.154, "electronic_polarisability_Å3_per_formula_unit": 13.3, "electronic_permittivity_tensor": [[5.01, 0, 0], [0, 5.15, 0], [0, 0, 5.6]], "born_charges_e": [{"site": "Na", "mean": 1.12, "tensor": [[1.2, 0, 0], [0, 1.22, 0], [0, 0, 0.95]]}, {"site": "Ag1", "mean": 0.92, "tensor": [[1.21, -0.59, 0], [-0.96, 1.04, 0], [0, 0, 0.5]]}, {"site": "Ag2", "mean": 0.83, "tensor": [[0.47, -0.12, -0.14], [0.07, 0.8, 0.75], [0.07, 0.86, 1.23]]}, {"site": "O", "mean": -1.85, "tensor": [[-1.68, 0.41, 0], [0.33, -1.92, 0], [0, 0, -1.96]]}]}, "structure": {"cell": {"a": 6.115, "b": 10.451, "c": 5.953}, "sites": [["Na", "4a", 0, 0, 0.25], ["Ag", "4d", 0.5, 0, 0], ["Ag", "8e", 0.25, 0.25, 0.25], ["O", "8j", 0.2107, 0.1103, 0]], "relaxed_in": "r²SCAN", "starting_structure": "a measured one from the Crystallography Open Database"}, "ground_state": {"method": "r²SCAN", "program": "dft", "energy_above_hull_meV_per_atom": 0, "magnetic_order": "none"}, "notes_on_the_results": {"notes": ["Where the gap without exact exchange is narrow or closed, as it is here, HSE06's electronic permittivity can be far off."]}, "run_times": {"this_property": ["HSE06 single point (12 atoms, 48 k-points): 12 s on 16 vCPUs (AMD EPYC).", "HSE06 DFPT permittivity and Born charges with their ground state (12 atoms, 48 k-points, further k-points of its own for the field's response): 75 s on 16 vCPUs (AMD EPYC).", "Together these used 23 vCPU-minutes."]}}